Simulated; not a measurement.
{"formula": "Y3Pd12Al", "space_group": "P4/mmm", "property": "electric field gradients and quadrupole couplings", "method": {"name": "r²SCAN", "program": "our DFT code", "known_error": "In our tests on 74 crystals, 83 quadrupole couplings of various elements lay typically 10% from the measured ones, and within 25% four times in five, though small ones can be far off."}, "notes": ["The gradients are for atoms at rest. Vzz is the tensor's principal value of largest size. A coupling is the size of eQVzz/h, for the isotope's tabulated quadrupole moment Q (Stone, IAEA, INDC(NDS)-0833, 2021). A site's number counts its element's sites in the structure's order."], "caution": "Some of these results are doubtful; see the notes after them.", "structure": {"cell": {"a": 4.072, "c": 15.936}, "sites": [["Y", "1a", 0, 0, 0], ["Y", "2g", 0, 0, 0.2586], ["Pd", "1c", 0.5, 0.5, 0], ["Pd", "1d", 0.5, 0.5, 0.5], ["Pd", "2h", 0.5, 0.5, 0.2584], ["Pd", "4i", 0, 0.5, 0.1291], ["Pd", "4i", 0, 0.5, 0.3892], ["Al", "1b", 0, 0, 0.5]], "relaxed_in": "r²SCAN", "starting_structure": "a calculated one from the Alexandria database"}, "values": {"sites": {"Y1": {"Vzz_1e21_V_per_m2": 0.0}, "Y2": {"Vzz_1e21_V_per_m2": null}, "Pd1": {"Vzz_1e21_V_per_m2": -10.3, "asymmetry": 0.0, "isotope": "105Pd", "quadrupole_coupling_size_MHz": 164, "highest_NQR_line_MHz": 49.3}, "Pd2": {"Vzz_1e21_V_per_m2": -2.53, "asymmetry": 0.0, "isotope": "105Pd", "quadrupole_coupling_size_MHz": 40.4, "highest_NQR_line_MHz": 12.1}, "Pd3": {"Vzz_1e21_V_per_m2": -11.3, "asymmetry": 0.0, "isotope": "105Pd", "quadrupole_coupling_size_MHz": 181, "highest_NQR_line_MHz": 54.2}, "Pd4": {"Vzz_1e21_V_per_m2": -10.3, "asymmetry": 0.15, "isotope": "105Pd", "quadrupole_coupling_size_MHz": 164, "highest_NQR_line_MHz": 49.1}, "Pd5": {"Vzz_1e21_V_per_m2": -7.35, "asymmetry": 0.04, "isotope": "105Pd", "quadrupole_coupling_size_MHz": 117, "highest_NQR_line_MHz": 35.2}, "Al": {"Vzz_1e21_V_per_m2": -0.58, "asymmetry": 0.0, "Vzz_axis": "along c", "isotope": "27Al", "quadrupole_coupling_size_MHz": 2.04, "highest_NQR_line_MHz": 0.612}}}, "ground_state": {"method": "r²SCAN", "program": "our DFT code", "energy_above_hull_meV_per_atom": 19, "magnetic_order": "none"}, "notes_on_the_results": {"notes": ["In 10²¹ V/m², Vzz comes out as +0.04 (asymmetry 0.00) at Y2. That isn't given as a value, since it changes much with the k-points.", "By Löwdin's projections, Al's p orbital along the axis of Vzz holds 0.70 electrons, and the two across it 0.64 each on average. These counts move charge from anions to cations, so they compare only between sites with like neighbours, and to about 0.03 electron. In our tests an imbalance of under 0.2 electron followed the gradient poorly.", "At Y1, Vzz is under 0.005 in size, and is counted as zero.", "The gradient at Pd1, Pd2, Pd3, Pd4 and Pd5 is what is left of large parts that cancel. In our repeats of gradients over 0.3 × 10²¹ V/m² that passed our other checks, our DFT code's and VASP's sizes differed by over a quarter at 3 of 36 sites of Pd and 12 of 55 of Pt.", "At Pd1, Pd2, Pd3, Pd4 and Pd5, a coarser mesh of k-points may change the gradient by up to a quarter, or by 0.04 × 10²¹ V/m² where it is small."]}, "run_times": {"this_property": ["Our DFT code, r²SCAN single point with electric field gradients (16 atoms, 726 k-points): 23 s on 16 vCPUs (Intel Xeon).", "Our DFT code, r²SCAN single point with electric field gradients (16 atoms, 324 k-points): 52 s on 4 vCPUs (Intel Xeon).", "Our DFT code, r²SCAN single point (16 atoms, 768 k-points): 42 s on 16 vCPUs (Intel Xeon).", "Together these used 21 vCPU-minutes."]}}